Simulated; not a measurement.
{"formula": "HfZr5In4", "space_group": "P4/mmm", "property": "relaxed structure and formation energy", "method": {"name": "r²SCAN", "program": "dft", "known_error": "On alloys and other crystals with few anions or none in our tests, it missed measured formation enthalpies by 0.05 eV per atom and volumes by 1.5% on average. Its competing phases and elements may have used any of our builds. Put on one zero, their energies agreed within 0.13 meV per atom in nine of ten, but about one magnetic run in fifty ended in another state."}, "notes": ["A learned potential took the relaxation's first steps, and DFT finished it. No distortion of lower symmetry was looked for, except any that an order of spins or orbitals brings, so the crystal may be unstable against one.", "The values with spin–orbit coupling rest on a further run, with no atom moved. All the others leave it out.", "The hull is built from a list of measured and predicted phases of these elements, in the same method. Most of those were relaxed by a learned potential and then loosely by DFT, which in a few left the potential's cell as it was.", "In our tests the cohesive energies of 22 transition metals missed by 0.4 eV per atom on average, and a compound carries its elements' errors in proportion.", "The states at the Fermi level are averaged over about 0.1 eV.", "A label such as Zr1 counts that element's sites, in the structure's order.", "The formation energy is relative to hcp Hf, ω-Zr (lower in r²SCAN than its usual form) and tetragonal In.", "Our list of phases has no other structure of this formula, so none was compared."], "structure": {"cell": {"a": 3.154, "c": 22.36}, "sites": [["Hf", "1a", 0, 0, 0], ["Zr", "1d", 0.5, 0.5, 0.5], ["Zr", "2h", 0.5, 0.5, 0.1009], ["Zr", "2h", 0.5, 0.5, 0.3027], ["In", "2g", 0, 0, 0.2037], ["In", "2g", 0, 0, 0.4012]], "relaxed_in": "r²SCAN", "before_relaxation": {"source": "a calculated one from the Alexandria database", "space_group": "P4/mmm", "cell": {"a": 3.157, "c": 22.484}, "sites": [["Hf", "1a", 0, 0, 0], ["Zr", "1d", 0.5, 0.5, 0.5], ["Zr", "2h", 0.5, 0.5, 0.1004], ["Zr", "2h", 0.5, 0.5, 0.3023], ["In", "2g", 0, 0, 0.2032], ["In", "2g", 0, 0, 0.4011]]}}, "values": {"formation_energy_eV_per_atom": -0.346, "energy_above_hull_meV_per_atom": 23, "cohesive_energy_eV_per_atom": 4.79, "band_gap_eV": 0.0, "states_at_fermi_level_per_eV_per_atom": 0.7, "unenhanced_sommerfeld_coefficient_mJ_per_K2_per_mol_of_atoms": 1.65, "density_g_per_cm3": 8.16, "volume_Å3_per_atom": 22.25, "magnetic_order": "none", "formation_energy_with_spin_orbit_eV_per_atom": -0.351, "band_gap_with_spin_orbit_eV": 0.0, "states_at_fermi_level_with_spin_orbit_per_eV_per_atom": 0.71, "dimensions_of_bonding": 3, "is_polar": false, "nearest_neighbours_Å": {"Zr–In": 3.14, "Hf–Hf": 3.15, "Zr–Zr": 3.15}, "neighbours": {"Hf": "4 Hf at 3.15 Å and 8 Zr at 3.17 Å [cuboctahedron]", "Zr1": "8 In at 3.14 Å and 4 Zr at 3.15 Å [cuboctahedron]", "Zr2": "4 Zr at 3.15 Å, 4 Hf at 3.17 Å and 4 In at 3.20 Å [cuboctahedron]", "Zr3": "8 In at 3.14 Å and 4 Zr at 3.15 Å [cuboctahedron]", "In1": "8 Zr (4 at 3.14 and 4 at 3.20 Å) and 4 In at 3.15 Å [cuboctahedron]", "In2": "8 Zr at 3.14 Å and 4 In at 3.15 Å [cuboctahedron]"}, "lowest_mixture_of_other_formulas": [{"formula": "Zr5In3", "space_group": "I4/mcm", "share_of_atoms": 0.533, "formation_energy_eV_per_atom": -0.375, "structure_is_by_analogy": true}, {"formula": "ZrIn", "space_group": "P4/mmm", "share_of_atoms": 0.333, "formation_energy_eV_per_atom": -0.434, "structure_is_from": "the Materials Project"}, {"formula": "Hf3In", "space_group": "I4/mmm", "share_of_atoms": 0.133, "formation_energy_eV_per_atom": -0.185, "structure_is_by_analogy": true}], "energy_above_that_mixture_meV_per_atom": 23}, "notes_on_the_results": {"notes": ["No lower state came from starting with parallel or opposed spins. The first, coarse run had moments, which died in the relaxation."]}, "run_times": {"relaxation_and_ground_state": ["The learned potential PET-MAD, first guess at the structure, which DFT may not use (10 atoms): 16 s on 4 vCPUs (AMD EPYC).", "r²SCAN single point, 11 runs: from 9 s (10 atoms, 49 k-points, spin-polarised) to 53 s (20 atoms, 72 k-points, spin-polarised, light settings) on 4 vCPUs (AMD EPYC), summing to 4.0 min.", "r²SCAN single point, 2 runs (20 atoms, 81 k-points, spin-polarised, light settings): 13 to 14 s each on 16 vCPUs (AMD EPYC).", "r²SCAN relaxation, 2 runs (10 atoms, 162 k-points, spin-polarised, 5 steps): 15 to 16 s each on 16 vCPUs (AMD EPYC).", "r²SCAN single point with band energies (10 atoms, 196 k-points, bands at 120 k-points): 11 s on 16 vCPUs (AMD EPYC).", "r²SCAN single point with density of states (10 atoms, 98 k-points, 784-point k-mesh for the density of states): 22 s on 4 vCPUs (AMD EPYC).", "r²SCAN+SOC single point with density of states (10 atoms, 98 k-points, 784-point k-mesh for the density of states): 25 s on 16 vCPUs (AMD EPYC).", "Together these used 43 vCPU-minutes."]}}